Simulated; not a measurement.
{"formula": "SrIrTeO6", "space_group": "P-31c", "property": "band gap and magnetic moments under pressure", "method": {"name": "r²SCAN, from cells of slightly less and more volume with the shape and atoms relaxed, at 0 K", "program": "The DFT code (and the DFT code for the ground state's spin–orbit coupling)", "known_error": "In our tests of r²SCAN on nine mostly stiff crystals without moments, the gap's dE/d ln V was on average 1.0 eV from the measured one and its dE/dP 7 meV per GPa, though a soft crystal's error per GPa can be many times that, and those tests say nothing of a magnet's slopes."}, "notes": ["The slopes leave out spin–orbit coupling, which can change them.", "The remaining notes are on the crystal's structure and ground state.", "The magnetic orders were compared without spin–orbit coupling, which is strong on Ir, and can change which is lowest.", "r²SCAN can choose the wrong magnetic order, or give one to a crystal that really has none."], "caution": "Some of these results are doubtful; see the notes after them.", "values": {"gap_slope_with_pressure_meV_per_GPa": -2.9, "gap_slope_with_log_volume_eV": 0.27, "least_direct_gap_slope_with_log_volume_eV": 0.03, "log_moment_slope_with_log_volume": 0.1, "hydrostatic_bulk_modulus_GPa": 93.9}, "structure": {"cell": {"a": 5.256, "c": 10.735}, "sites": [["Sr", "2b", 0, 0, 0], ["Ir", "2c", "1/3", "2/3", 0.25], ["Te", "2d", "2/3", "1/3", 0.25], ["O", "12i", 0.007, 0.3754, 0.6496]], "relaxed_in": "r²SCAN", "starting_structure": "a calculated one from the Alexandria database"}, "ground_state": {"method": "r²SCAN", "program": "The DFT code, and the DFT code for spin–orbit coupling, in r²SCAN's locally collinear form", "energy_above_hull_meV_per_atom": 28, "band_gap_eV": 0.45, "band_gap_with_spin_orbit_eV": 0.44, "magnetic_order": "antiferromagnetic", "kind_of_order_is_decided_in_this_method": false}, "notes_on_the_results": {"notes": ["With 2% less and more volume (steps of 0.02 in ln V), and the shape and atoms relaxed, in the same magnetic order, the pressure changes by +1.96 and −1.80 GPa, which is a bulk modulus of 93.9 GPa. Each 1% of volume changes a by 0.15% and c by 0.70%.", "The r²SCAN gap changes by −5 meV when squeezed and by +6 meV when stretched, so dE/d ln V is 0.27 eV and dE/dP is −2.9 meV per GPa.", "The least direct gap changes by +1 meV when squeezed and by +2 meV when stretched, so its dE/d ln V is 0.03 eV and its dE/dP is −0.3 meV per GPa. The two sides differ, so that slope is rough.", "The integral of the spin density's size, which is 0.12 μB per atom, changes by −0.21% when squeezed and by +0.21% when stretched, so d ln m/d ln V is 0.10.", "A slope of under 1 eV in the volume is within the method's error, so even its sign is unsure.", "The remaining notes are on the crystal's structure and ground state.", "The magnetic order is undecided, since the lowest states are too close to rank with confidence.", "The gap depends on the order: in r²SCAN and on the same k-points, another state, with a net moment of 1.0 μB per formula unit, has a gap that is 0.10 eV narrower.", "A distortion to a lower symmetry strains the crystal by up to 1.5% and shifts atoms by up to 0.05 Å, which is averaged out in the structure that is given.", "Without a U, the gap in r²SCAN of a compound with moments on an open d shell can be several times too narrow.", "The two runs' gaps are 0.44 eV with the coupling and 0.47 eV without it. The gap with the coupling is given as it stands, so its difference from the ground state's own gap includes the change of PAW data. The spins' common axis was held where it started, and another may be lower in energy.", "With spin–orbit coupling, Ir's spin density can point many ways within each atom, and r²SCAN has no unique form for that. The run with it takes the locally collinear form, which follows the spin's direction at each point. The gap and Ir's spin can depend strongly on that choice, and on the code. The projected form, which is the DFT code's default and takes only the spin along one axis, tends to give narrower gaps, and the multicollinear form wider ones. None is known to be the most accurate."]}, "run_times": {"this_property": ["r²SCAN relaxation in a fixed cell, 7 runs (18 atoms, 147 k-points, spin-polarised): from 29 s (1 step) to 97 s (8 steps) on 16 vCPUs (AMD EPYC), summing to 7.8 min.", "r²SCAN single point with band energies, 3 runs (18 atoms, 147 k-points, bands at 61 k-points, spin-polarised): 31 to 35 s each on 16 vCPUs (AMD EPYC), summing to 99 s.", "Together these used 2.5 vCPU-hours."]}}